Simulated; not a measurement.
{"formula": "BaTeSe3", "space_group": "P2_1/m", "property": "orbital make-up of the electronic states", "method": {"name": "r²SCAN+rVV10, with Löwdin's projections of the states", "program": "our DFT code", "known_error": "In our tests on 61 crystals, our DFT code and VASP agreed within 0.05 eV on a centre and 1 point on a share nine times in ten, but another choice of orbitals often changes a share by 10 to 60% of itself, and typically moves a centre by 0.1 eV, or by 0.3 for an early metal's d and 0.7 for a metal's p."}, "notes": ["Our DFT code projects the states on free atoms' orbitals, made orthogonal by Löwdin's method, and our own script averages over energy, so counts and shares are approximate.", "A shell's centre is the mean energy of the middle 80% of its filled states, over all its element's atoms, and its marks are the means around their 10% and 90% points. Its count includes its share of the bonds, so a formally empty shell has one too.", "Energies are from the valence-band top, and states are counted down to −17 eV. A shell may have gaps between its marks, so its centre is a mean and needn't be a level. Weight in a distant band can pull a mark far out, and the centre too.", "The shares of the highest filled and the lowest empty state are means over any states that are degenerate with them. Those within 0.3 eV can differ, since a flatter band nearby can outweigh that state.", "The rest of the states lies in shells that aren't named, such as most elements' outer s, or in no orbital, as between the atoms. Most metals' empty p shells aren't projected on, so their neighbours' counts and shares take in part of that weight.", "The empty d shell of Ba is projected on for the shares, and not for the counts.", "The d shell of Ba is wide enough to take in part of the neighbours' states, so its weight in the filled states can be too high.", "These states are calculated without spin–orbit coupling, which would split Ba 5p, Se 4p and Te 5p.", "The remaining notes are on the crystal's structure and ground state.", "Without spin–orbit coupling, a narrow gap in r²SCAN+rVV10 of a compound of Sb, Te, Hg or Tl can be too wide as well as too narrow."], "caution": "The crystal's structure or ground state is in some doubt; see the notes after the results.", "values": {"filled_shells": {"Ba 5p": {"electrons_per_atom": 6.0, "centre_eV": -12.56, "lower_mark_eV": -13.0, "upper_mark_eV": -12.0}, "Te 5s": {"electrons_per_atom": 1.8, "centre_eV": -12.05, "lower_mark_eV": -14.7, "upper_mark_eV": -6.6}, "Te 5p": {"electrons_per_atom": 3.4, "centre_eV": null, "lower_mark_eV": null, "upper_mark_eV": -2.4}, "Se 4p": {"electrons_per_atom": 4.8, "centre_eV": -1.84, "lower_mark_eV": -4.9, "upper_mark_eV": -0.5}}, "shares_within_0.3_eV_of_the_valence_band_top_percent": {"Se 4p": 89, "Te 5p": 4, "Ba 5d": 3, "Te 5s": 2, "the rest": 2}, "shares_within_0.3_eV_of_the_conduction_band_bottom_percent": {"Se 4p": 42, "Te 5p": 24, "Te 5s": 11, "Ba 5d": 10, "the rest": 13}, "shares_of_the_highest_filled_state_percent": {"Se 4p": 96, "Ba 5d": 2, "the rest": 1}, "shares_of_the_lowest_empty_state_percent": {"Se 4p": 40, "Te 5p": 22, "Te 5s": 12, "Ba 5d": 11, "the rest": 15}}, "structure": {"cell": {"a": 6.071, "b": 7.195, "c": 7.576, "beta": 107.85}, "sites": [["Ba", "2e", 0.1831, 0.25, 0.2928], ["Te", "2e", 0.4667, 0.25, 0.8763], ["Se", "2e", 0.8636, 0.25, 0.8421], ["Se", "4f", 0.3055, 0.5242, 0.6727]], "relaxed_in": "r²SCAN+rVV10", "starting_structure": "a calculated one from the Alexandria database"}, "ground_state": {"method": "r²SCAN+rVV10", "program": "our DFT code", "energy_above_hull_meV_per_atom": 35, "magnetic_order": "none"}, "notes_on_the_results": {"notes": ["Part of Te 5p lies far down, among the s bands, which pull its lower mark down to −10.6 eV, and can pull its centre too, which comes out at −4.60 eV, so neither is given as a value.", "The highest energy at which Ba 5p holds most of the states is −12.40 eV, with no empty range between that and the next filled states.", "The remaining notes are on the crystal's structure and ground state.", "The crystal lies 35 meV per atom above another structure of this formula, one built by analogy with a form of BaTeS₃, in space group Pnma."]}, "run_times": {"this_property": ["Our DFT code, r²SCAN+rVV10 single point with density of states, 2 runs (10 atoms, 80 k-points, 640-point k-mesh for the density of states): 40 to 42 s each on 16 vCPUs (AMD EPYC).", "Of these, the runs added for the analysis of the shells (methods run: r²SCAN+rVV10) used 11 vCPU-minutes.", "Of these, the runs added for the analysis of the band edges (methods run: r²SCAN+rVV10) used 11 vCPU-minutes.", "A calculation may also rest on runs that weren't added for it."]}}